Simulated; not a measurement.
{"formula": "Sc3Co4Al", "space_group": "Pmmm", "property": "electric field gradients and quadrupole couplings", "method": {"name": "r²SCAN", "program": "dft", "known_error": "In our tests on 74 crystals, none a known magnet or with a U, 83 quadrupole couplings lay typically 10% from the measured ones, but small ones can be far off, and in four salts with nearly degenerate d orbitals Fe's Mössbauer splittings were mostly 1.6 to 3 times too large."}, "notes": ["The gradients are for atoms at rest. Vzz is the tensor's principal value of largest size. A coupling is the size of eQVzz/h, for the isotope's tabulated quadrupole moment Q (Stone, IAEA, INDC(NDS)-0833, 2021). A site's number counts its element's sites in the structure's order.", "The gradients are those of the magnetic state, whose order, uneven filling of the orbitals or slight distortion can give a site a gradient or an asymmetry that the structure's symmetry forbids. Where it makes a site's atoms differ, the largest is given. An NQR line leaves out the hyperfine field of that order, which would split it.", "The remaining notes are on the crystal's structure and ground state.", "r²SCAN puts the magnetic metals Cr, Fe and Co too low in energy beside many of their compounds, so one that has been made can seem unstable, most of all where that element is among its competing phases.", "r²SCAN can give a metal moments that are too large, or that the real one lacks, and can choose the wrong order."], "caution": "Some of these results are doubtful; see the notes after them.", "structure": {"cell": {"a": 3.028, "b": 4.347, "c": 8.746}, "sites": [["Sc", "1a", 0, 0, 0], ["Sc", "2r", 0, 0.5, 0.2582], ["Co", "1f", 0.5, 0.5, 0], ["Co", "1h", 0.5, 0.5, 0.5], ["Co", "2s", 0.5, 0, 0.2646], ["Al", "1c", 0, 0, 0.5]], "relaxed_in": "r²SCAN", "starting_structure": "a calculated one from the Alexandria database"}, "values": {"sites": {"Sc1": {"Vzz_1e21_V_per_m2": 1.25, "asymmetry": 0.81, "isotope": "45Sc", "quadrupole_coupling_size_MHz": 6.63, "highest_NQR_line_MHz": 1.32}, "Sc2": {"Vzz_1e21_V_per_m2": 1.37, "asymmetry": 0.22, "isotope": "45Sc", "quadrupole_coupling_size_MHz": 7.27, "highest_NQR_line_MHz": 1.55}, "Co1": {"Vzz_1e21_V_per_m2": -1.64, "asymmetry": 0.76, "isotope": "59Co", "quadrupole_coupling_size_MHz": 16.6, "highest_NQR_line_MHz": 3.34}, "Co2": {"Vzz_1e21_V_per_m2": -2.74, "asymmetry": 0.34, "isotope": "59Co", "quadrupole_coupling_size_MHz": 27.8, "highest_NQR_line_MHz": 5.89}, "Co3": {"Vzz_1e21_V_per_m2": 2.09, "asymmetry": 0.34, "isotope": "59Co", "quadrupole_coupling_size_MHz": 21.3, "highest_NQR_line_MHz": 4.51}, "Al": {"Vzz_1e21_V_per_m2": 1.42, "asymmetry": 0.51, "Vzz_axis": "along a", "isotope": "27Al", "quadrupole_coupling_size_MHz": 5.03, "highest_NQR_line_MHz": 1.44}}}, "ground_state": {"method": "r²SCAN", "program": "dft", "energy_above_hull_meV_per_atom": 49, "magnetic_order": "antiferromagnetic"}, "notes_on_the_results": {"notes": ["By Löwdin's projections, Al's p orbital along the axis of Vzz holds 0.77 electrons, and the two across it 0.94 each on average. These counts move charge from anions to cations, so they compare only between sites with like neighbours, and to about 0.03 electron. In our tests an imbalance of under 0.2 electron followed the gradient poorly.", "At Sc1, Sc2, Co1, Co2 and Co3, a coarser mesh of k-points may change the gradient by up to a quarter, or by 0.04 × 10²¹ V/m² where it is small.", "Where the asymmetry is near 1, Vzz's sign and axis say little.", "The remaining notes are on the crystal's structure and ground state.", "Against the structure on which the magnetic orders were first compared, the lowest one's relaxation strains the crystal by up to 2.9%."]}, "run_times": {"this_property": ["r²SCAN single point with electric field gradients, 2 runs (16 atoms, spin-polarised): 77 s (384 k-points) and 2.2 min (864 k-points) on 16 vCPUs (AMD EPYC).", "r²SCAN single point (16 atoms, 400 k-points, spin-polarised): 1.7 min on 16 vCPUs (AMD EPYC).", "Together these used 82 vCPU-minutes."]}}